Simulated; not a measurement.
{"material": "amorphous Cu₇₁Zr₂₉", "nominal_atomic_percent": {"Cu": 71.0, "Zr": 29.0}, "how_its_cells_were_made": "The learned potential PET-MAD-S 1.6 cooled 6 melts of about 100 atoms (starting temperature 1700 to 2000 K) at 13 to 16 K/ps, with its pressure corrected to DFT's, to 45% of their starting temperature, and then to 300 K in a few ps. VASP, in r²SCAN at one k-point, without spin, then relaxed each glass's atoms and volume at 0 K. So fast a quench leaves more disorder than a real glass has, and the composition may really crystallise or unmix.", "cells": 6, "density": {"method": "The volume that VASP's r²SCAN gave after the learned potential's quench.", "known_error": "Against 31 measured amorphous metals it was 3% high on average, and its root-mean-square error in a change was 9%.", "g_per_cm3": 7.98}, "resistivity": {"method": "Calculated by the Kubo–Greenwood formula, in r²SCAN without spin, by our plane-wave PAW DFT code, at 500 eV on a shifted 3×3×3 mesh. The formula's delta function is broadened to a half-width of 0.1 eV at 1/e of its height. The cells' conductivities are averaged over the axes and then over the cells. The structure is VASP's relaxed one, with no thermal motion, so the temperature enters only by the Fermi function. Spin–orbit coupling, localisation beyond the cell, and a real sample's impurities, voids and surfaces are left out.", "known_error": "It narrowly missed our bar on 93 measured amorphous metals with under 40% of Mn, Fe and Co. It was about 10% low on average, and the root-mean-square error of the logarithm was 26% (32% among films), against 53% for one constant. By a split made afterwards, the 71 that are based on transition metals give 21% against 28%, with 83% of clearly different pairs in the right order, where our bar is 85%. All ten that measure over 300 µΩ cm came out at 0.4 to 0.7 of that. Only one of the 93 held nitrogen, and none was a boride or phosphide of an early transition metal.", "numerical_tests": "In tests on other cells, a 4×4×4 mesh moved seven resistivities by −2 to +7%. In PBEsol, 200 atoms moved three glasses' by about 1%, and raised a better conductor's by 19%. Our own sum on VASP's matrix elements agreed within 3% in three cells, in r²SCAN and PBEsol.", "cautions": ["Some of these results are doubtful; see the notes after them."], "at_300_k_microohm_cm": 156.0, "its_standard_error_over_the_cells": 4.0, "by_cell_microohm_cm": {"1": 163.0, "2": 146.0, "3": 162.0, "4": 169.0, "5": 144.0, "6": 153.0}, "at_other_broadenings_microohm_cm": {"0.05 eV": 157.0, "0.2 eV": 158.0, "0.4 eV": 155.0}, "notes_on_the_results": {"cautions": ["In cell 5, the program found no broadening at which the conductivity is level at 300 K.", "Among the checked alloys that were calculated at 100 to 200 µΩ cm, one constant did as well as this method (22%), so a small difference from another such alloy may not be real."]}}, "thermal_conductivity": {"method": "The electrons' part is from the same Kubo–Greenwood sums, in r²SCAN without spin, by our plane-wave PAW DFT code. The vibrations' part is by the harmonic theory of Allen and Feldman, in r²SCAN without spin, by our plane-wave PAW DFT code. That relaxed the atoms of cells 1 and 2 again, and found the force constants by perturbation theory, at 500 eV and Γ with the levels smeared by 0.2 eV. They were interpolated to 4×4×4 wavevectors, and the theory's delta function was given a standard deviation of 0.5 to 0.51 meV. The structure is frozen at every temperature. Anharmonicity and the long free paths of sound waves are left out.", "known_error": "It failed our check on 17 totals from laboratories, with a root-mean-square error of the logarithm of 44%, against 42% for a guess from one resistivity for all. Without one paper's three Fe–Sn films, whose values are indirect, those are 27 and 39%. By a split made afterwards, the seven non-magnetic ones, all bulk glasses of Zr or Pd, give 9 and 15%, but are too few to judge by. The electrons' part has the resistivity's error. In five non-magnetic glasses the vibrations' part was 0.4 to 0.8 of what the measured total leaves after the Wiedemann–Franz law. Only room temperature was compared.", "total_at_300_k_w_per_m_k": 5.37, "electrons_part_at_300_k_w_per_m_k": 4.64, "their_lorenz_number_v2_per_k2": 2.41e-08, "vibrations_part_at_300_k_w_per_m_k": 0.74, "total_by_temperature_w_per_m_k": {"100 K": 2.15, "150 K": 3.01, "200 K": 3.82, "250 K": 4.6, "300 K": 5.37, "400 K": 6.91, "500 K": 8.44, "600 K": 9.98}}, "thermopower": {"method": "The same Kubo–Greenwood sums, in r²SCAN without spin, by our plane-wave PAW DFT code.", "known_error": "It isn't converged in the mesh or the broadening, and halving or doubling that flipped its sign in about a third of 270 alloys. In three papers' nine glasses, eight of them based on Ca or Ga, its sign was right, and its root-mean-square error was 4 µV/K, against 6 for guessing zero. It didn't follow their changes with composition.", "at_300_k_microvolt_per_k": 1.9, "its_standard_error_over_the_cells": 2.0, "at_other_broadenings_microvolt_per_k": {"0.05 eV": 4.9, "0.2 eV": 1.4}}, "density_of_states": {"method": "Our sums over the same levels, in r²SCAN without spin, by our plane-wave PAW DFT code, each broadened by exp(−x²/s²) with s = 0.15 eV, and counting both spins.", "known_error": "It wasn't checked against measurements. A measured Sommerfeld coefficient is larger than the bare one, by the electrons' coupling to vibrations and spins.", "at_the_fermi_level_per_ev_and_atom": 0.62, "bare_sommerfeld_coefficient_mj_per_k2_and_mole_of_atoms": 1.5, "by_depth_below_the_fermi_level_per_ev_and_atom": {"0.5 eV": 0.62, "1 eV": 0.56, "1.5 eV": 0.52, "2 eV": 0.74, "2.5 eV": 2.65, "3 eV": 2.99, "3.5 eV": 2.89, "4 eV": 2.95, "4.5 eV": 1.85, "5 eV": 0.82, "5.5 eV": 0.37, "6 eV": 0.24, "6.5 eV": 0.15, "7 eV": 0.13, "7.5 eV": 0.1, "8 eV": 0.06}}, "thermodynamics": {"method": "Our harmonic sums over the modes of cells 1 and 2, in r²SCAN without spin, by our plane-wave PAW DFT code, at constant volume and with no part for electrons or spins.", "known_error": "They weren't checked against measurements. They leave out anharmonicity, expansion, the glass transition and the configurational entropy.", "heat_capacity_j_per_g_k": {"100 K": 0.234, "150 K": 0.288, "200 K": 0.312, "250 K": 0.324, "300 K": 0.331, "400 K": 0.339, "500 K": 0.342, "600 K": 0.344}, "vibrational_entropy_at_300_k_j_per_k_and_mole_of_atoms": 35.9, "zero_point_energy_mev_per_atom": 28.4}, "run_times": ["r²SCAN ground state and Kubo–Greenwood sums in our DFT code, 6 runs (99 to 101 atoms): 263 to 303 s each on 16 vCPUs (AMD EPYC).", "r²SCAN relaxation, perturbation theory and Allen–Feldman sums in our DFT code, 2 runs (99 to 101 atoms): 935 to 1,019 s each on 16 vCPUs (AMD EPYC)."]}